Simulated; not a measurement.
{"formula": "Ag2InGaTe4", "space_group": "I-4", "property": "point defect", "of": {"defect": "Sn on In's site"}, "method": {"name": "HSE06 supercell at one k-point, with the atoms held where r²SCAN+rVV10 left them after a search in PBEsol, and corrected for its size", "program": "VASP 6.6.1, with our DFT code for the band gap and the permittivities, and pydefect 0.10.1 for the correction", "known_error": "Twenty donors' levels were 0.13 eV from measured ones on average, but the eight deeper than 0.1 eV were 0.3 off and the worst 1.2."}, "notes": ["Charges from +1 to −1 were calculated, in a supercell of 48 atoms whose images lie 11.9 Å apart. There, at one mean-value k-point, away from Γ, VASP relaxed ten defect structures with PBEsol, and then, with r²SCAN+rVV10, the best at each charge that the defect held. A relaxation stops, often at its first step in the second functional, once it is predicted to gain under 4 meV more in the first or 8 meV in the second, and that gain is counted. One that runs out of steps may have up to 50 meV left. The size correction (after Kumagai and Oba) uses a static permittivity of 11.9 to 12.5 by axis.", "Only the nearest neighbours are listed, so longer bonds may be left out.", "The remaining notes are on the crystal's structure and ground state.", "r²SCAN+rVV10 puts Cu's and Ag's filled d levels too high, so such a compound's gap is typically 0.6 to 1.1 eV too narrow, and can close.", "With spin–orbit coupling a gap in r²SCAN+rVV10 is usually too narrow, so it needn't be nearer the real one than the gap without."], "structure": {"cell": {"a": 6.398, "c": 12.418}, "sites": [["Ag", "2a", 0, 0, 0], ["Ag", "2c", 0, 0.5, 0.25], ["In", "2b", 0, 0, 0.5], ["Ga", "2d", 0, 0.5, 0.75], ["Te", "8g", 0.2373, 0.2573, 0.8697]], "relaxed_in": "r²SCAN+rVV10", "starting_structure": "a calculated one from the Materials Project"}, "values": {"host_band_gap_eV": 1.13, "stable_charges": [1, 0], "transition_levels": [{"charges": "+1/0", "above_valence_band_eV": 0.91, "below_conduction_band_eV": 0.22}]}, "ground_state": {"method": "r²SCAN+rVV10", "program": "our DFT code", "energy_above_hull_meV_per_atom": 2, "magnetic_order": "none"}, "notes_on_the_results": {"notes": ["VASP then ran HSE06 on three of the defect's structures and on the perfect cell, with the atoms held. Those are the states that were stable in r²SCAN or might become so, and the hybrid hasn't tested any other charge. The valence-band top is the perfect cell's highest level, moved by r²SCAN's step from its k-point to the true top, and the gap of 1.1 eV is HSE06's by our DFT code. These values leave out spin–orbit coupling, which narrows the ground state's gap by 0.19 eV.", "As the Fermi level rises through the gap, the defect's charge goes from +1 to 0. (+1/0) lies 0.91 eV above the valence-band top and 0.22 eV below the conduction-band bottom. No negative state was found to be stable in the gap (though the crossing (0/−1) lies only 0.06 eV inside the conduction band).", "Counting from the valence-band top, the study from r²SCAN+rVV10's energies, in the same gap, has (+1/0) at 0.82 eV.", "At a charge of +1, it has 4 Te at 2.80 Å, where In had 4 Te at 2.80 Å. At a charge of 0, with one unpaired electron and 82% of the atoms' spin on one Sn and four Te, it has 4 Te at 2.90 Å, where In had 4 Te at 2.80 Å."]}, "run_times": {"this_property": ["Our DFT code, r²SCAN single point, 2 runs (8 atoms): 10 s (36 k-points) and 18 s (144 k-points) on 4 vCPUs (AMD EPYC).", "Our DFT code, r²SCAN single point with band energies, 3 runs (8 atoms): from 9 s (75 k-points, bands at 4 k-points) to 27 s (5×5×5 k-mesh, bands at 80 k-points) on 4 vCPUs (AMD EPYC), summing to 49 s.", "Our DFT code, HSE06 single point, 2 runs (8 atoms, 75 k-points): 35 to 38 s each on 16 vCPUs (AMD EPYC).", "Our DFT code, r²SCAN DFPT Γ-point phonons, permittivity and Born charges with their ground state (8 atoms, 144 k-points, further k-points of its own for the field's response): 1.9 min on 16 vCPUs (AMD EPYC).", "pydefect, finite-size charge corrections, 18 runs: 2 to 3 s each on 4 vCPUs (AMD EPYC), summing to 47 s.", "Its runs, timed or not, include those on the perfect crystal, and the semilocal search for the defect's structures."]}}